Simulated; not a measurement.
{"material": "amorphous SiO₂/largely crystalline HfO₂ with an oxide layer of 50% V and 50% W", "family": "dipole layers between amorphous silica and largely crystalline hafnia", "design": {"dopant": "V", "codopant": "W", "share": 50}, "added_cations_1e14_per_cm2": {"V": 3.63, "W": 3.63}, "method": "Learned potentials made this structure. NEP89 quenched the two films, and PET-MAD relaxed them, and then, with every mass set to 25 u, melted the middle of the stack at 5000 K, held it at 3200 K for 4.5 ps, cooled it to 1400 K in 9 ps and then to 100 K, and relaxed it. r²SCAN at 500 eV (PAW, Γ point, dipole correction) then relaxed it for up to 12 steps, towards 0.12 eV/Å. Atoms tagged 0 stayed where the potentials put them, and those tagged 2 moved as one body. The undoped stacks' and crystalline oxides' values were calculated beforehand in the DFT code, with the same PAW files. A threshold shift is the vacuum step of a blank, which is the same stack with a layer of HfO₂, less this stack's. Each film's order is measured by the strongest Bragg peak of its outermost 12 cations, which is 1 in a perfect crystal. With only that many atoms, even a glass has a sizeable peak by chance. They are mostly atoms that are held during the melt, so either film can be less ordered nearer the layer. A cell counts only if a chain of bonds to oxygen joins the silica to the hafnia. By our own rule, a bond is within 1.25 times the sum of two covalent radii, or 3.1 Å for Ag, Cd, Hg, Tl, Pb, Bi and Po. This test wasn't applied to the blank's cells, or to those of the check against measurements.", "check_against_measurements": "This method missed its check: for six elements, differences between mean shifts were 0.32 V off, where 0.25 was allowed and predicting no change gives 0.44. That supports a large change's direction, and not its size. The other quantities are unchecked. No measured shift was compared for V. No measured shift was compared for W.", "limits": "There is no silicon channel, gate metal or fixed charge, and the layer was put at the interface by hand. The potentials have no explicit long-range electrostatics. PET-MAD's energies favour large dipoles more than r²SCAN's do, so it probably exaggerates differences between layers. The slab's free faces can set its gap. The melt's height is fixed by an assumed volume for each oxide, which the added thickness mostly repeats.", "zero_of_the_shifts": "The blank only adds HfO₂ to HfO₂, which should shift nothing, yet its vacuum step lies 0.26 ± 0.05 V from that of the stack with no layer, for an unknown cause. So the zero of these shifts is unsure by about that much, and those from the blank were mostly more negative than the measured ones. This layer's mean shift is negative from the blank and positive from the stack with no layer, so the calculation doesn't show which way it moves a threshold.", "threshold_shift_of_all_cells_V": {"mean": -0.227, "standard_error": 0.069, "cells": 107, "mean_from_the_stack_with_no_layer": 0.031}, "r2SCAN": {"vacuum_step_hafnia_less_silica_eV": -1.617, "slab_gap_eV": 2.268, "highest_filled_state_shares": {"O": 0.95, "Si": 0.0, "Hf": 0.04, "V": 0.01, "W": 0.0}, "lowest_empty_state_shares": {"O": 0.27, "Si": 0.0, "Hf": 0.03, "V": 0.69, "W": 0.0}, "threshold_shift_V": -0.278, "largest_force_left_eV_per_angstrom": 0.076, "dopants": {"V": {"effective_coordination_number": 3.81, "oxygen_bond_angstrom": 1.729, "share_of_its_oxygens_on_Si": 0.12, "share_of_its_oxygens_on_Hf": 0.82}, "W": {"effective_coordination_number": 4.13, "oxygen_bond_angstrom": 1.796, "share_of_its_oxygens_on_Si": 0.24, "share_of_its_oxygens_on_Hf": 0.65}}, "strongest_Bragg_peak_of_the_outermost": {"Hf": 1.0, "Si": 0.73}, "fewest_bonds_to_cut_to_part_the_films": 7, "Si_O_Si_bridges": 44, "oxygens_on_one_Si": 8, "O_O_bonds": 0}, "structure_from_the_learned_potentials": {"cell_angstrom": [10.5, 10.5, 30.0], "elements": "O O O O Si Si O Si Si Si Si O O Si O O O O Si O O O Si O O O Si Si O Si Si Si Si O O O O Si O O O Si O Si O O O O Si O O O O O O Si Si O Si O O O O O Si O O O O Si O O Hf O O O O O O O O O O O O O O Hf O Hf O Hf O O Hf O O O O O Hf Hf O Hf O O O O O Hf O Hf Hf Hf O Hf O Hf O Hf O O O O O O Hf Hf Hf O Hf O O O Hf Hf Hf O O O O Hf Hf O O O O O O O O V O W O W O V W O O O V O W O O O V O O O O O", "tags": "111001101011111101001001001001000101011101111011100000110100111010100101112111121122211222112212121121212222222112221212121211122212112121121112111111111111111111111111111111", "positions_angstrom": [[1.129, 3.048, 9.952], [0.877, 7.063, 13.653], [7.794, 2.129, 17.301], [1.158, 9.436, 7.111], [10.282, 9.322, 7.917], [6.921, 6.31, 12.11], [0.487, 6.509, 16.477], [3.871, 9.848, 6.425], [8.746, 4.118, 13.17], [7.702, 5.45, 6.377], [3.709, 0.271, 9.304], [4.162, 6.71, 10.617], [3.162, 0.397, 12.835], [8.741, 8.74, 12.968], [1.596, 1.627, 14.563], [8.799, 2.647, 12.481], [6.388, 6.367, 6.178], [0.512, 0.902, 11.528], [8.786, 3.986, 8.77], [4.925, 8.612, 6.255], [10.131, 4.815, 9.116], [4.45, 1.598, 8.747], [5.206, 7.167, 6.938], [8.744, 0.72, 10.511], [5.641, 7.363, 8.503], [8.546, 9.056, 5.337], [4.064, 6.875, 12.223], [4.771, 2.083, 7.234], [7.656, 3.997, 5.642], [1.145, 4.648, 9.694], [1.164, 9.407, 5.499], [3.706, 4.853, 7.834], [9.131, 0.048, 5.74], [4.9, 4.876, 8.943], [3.899, 6.18, 6.898], [8.06, 3.287, 10.055], [9.299, 10.493, 7.37], [8.084, 2.073, 11.133], [5.524, 9.94, 12.932], [4.027, 2.577, 14.228], [9.624, 7.906, 7.457], [10.046, 10.306, 10.847], [1.111, 7.719, 19.453], [6.691, 0.535, 13.025], [4.404, 10.002, 10.557], [0.422, 7.996, 5.091], [2.364, 0.844, 9.935], [5.542, 6.7, 12.85], [5.376, 6.257, 9.649], [3.931, 3.467, 7.002], [6.352, 2.299, 7.101], [4.395, 0.877, 6.19], [0.125, 0.099, 5.034], [2.744, 9.601, 5.241], [6.706, 6.098, 10.524], [1.627, 1.881, 10.913], [9.46, 7.758, 5.821], [9.911, 9.116, 11.936], [7.792, 2.586, 6.448], [8.871, 6.288, 5.601], [7.436, 4.908, 12.662], [6.661, 1.496, 11.705], [7.904, 7.559, 12.3], [8.246, 1.367, 5.458], [2.773, 1.818, 13.504], [8.867, 2.793, 7.659], [2.334, 2.661, 12.169], [2.251, 5.004, 8.532], [7.91, 5.144, 7.982], [4.118, 9.807, 12.156], [3.472, 9.816, 8.013], [0.005, 9.54, 9.494], [5.074, 3.994, 20.933], [1.379, 4.54, 14.58], [1.455, 9.51, 24.964], [4.049, 3.879, 19.304], [0.681, 2.076, 20.313], [7.008, 10.016, 16.798], [0.425, 6.051, 21.104], [6.697, 6.012, 24.966], [3.098, 9.464, 21.247], [3.5, 6.739, 19.003], [1.769, 7.76, 23.147], [9.513, 9.515, 24.914], [9.509, 6.019, 24.921], [5.675, 0.232, 19.07], [9.644, 4.186, 19.669], [5.55, 0.762, 24.535], [4.3, 4.269, 22.953], [8.142, 6.015, 23.444], [5.853, 2.195, 21.111], [7.089, 9.452, 19.842], [4.3, 0.762, 22.948], [7.025, 4.264, 23.151], [4.838, 10.015, 17.332], [7.024, 0.763, 23.15], [0.506, 9.678, 20.767], [4.256, 6.022, 24.912], [8.365, 6.016, 21.262], [3.265, 2.563, 21.334], [5.554, 4.264, 24.538], [4.581, 0.754, 20.878], [7.024, 7.764, 23.153], [4.471, 7.753, 20.759], [1.773, 0.762, 23.146], [9.552, 0.764, 22.96], [9.511, 2.513, 24.915], [6.698, 9.514, 24.966], [1.77, 4.266, 23.141], [2.888, 9.511, 23.43], [4.256, 9.515, 24.903], [9.831, 0.858, 20.882], [1.268, 4.519, 16.659], [0.307, 0.762, 24.541], [9.551, 4.266, 22.961], [5.549, 7.763, 24.539], [7.087, 4.223, 20.002], [0.308, 4.263, 24.542], [8.464, 7.886, 19.486], [0.305, 7.761, 24.545], [3.053, 0.918, 19.449], [1.454, 6.008, 24.965], [8.484, 9.566, 21.362], [1.454, 2.516, 24.958], [1.082, 10.379, 18.281], [5.922, 7.934, 19.128], [7.189, 6.238, 19.331], [2.89, 6.014, 23.433], [8.14, 9.514, 23.442], [4.257, 2.514, 24.902], [8.181, 4.09, 16.63], [6.698, 2.513, 24.962], [5.587, 6.073, 20.868], [6.19, 3.824, 15.748], [8.142, 2.513, 23.441], [9.909, 7.913, 20.863], [2.889, 2.515, 23.428], [3.493, 8.362, 12.482], [8.533, 2.44, 21.36], [9.552, 7.76, 22.96], [3.227, 0.006, 16.4], [2.328, 2.867, 19.426], [1.501, 0.844, 16.361], [4.299, 7.762, 22.95], [3.15, 5.761, 12.925], [9.828, 0.76, 16.193], [8.207, 5.697, 17.709], [3.236, 5.524, 16.479], [10.048, 4.89, 12.615], [6.605, 1.486, 14.335], [5.7, 9.422, 21.266], [2.104, 9.855, 19.502], [9.392, 8.839, 17.093], [4.335, 6.512, 17.439], [1.558, 4.85, 18.862], [8.445, 0.483, 17.266], [1.423, 5.474, 11.054], [5.452, 2.416, 15.271], [10.345, 8.071, 15.842], [5.181, 1.501, 16.62], [3.434, 9.107, 18.747], [8.698, 0.303, 19.09], [1.679, 6.2, 20.013], [5.749, 5.557, 17.829], [1.274, 5.51, 13.038], [1.09, 9.264, 15.603], [8.708, 4.174, 14.753], [1.996, 2.624, 17.347], [8.646, 4.174, 20.868], [8.014, 10.149, 13.248], [4.773, 8.04, 16.582], [2.955, 6.239, 21.272], [9.152, 8.148, 14.434], [10.082, 3.697, 16.924]]}, "structure_after_r2SCAN": {"cell_angstrom": [10.5, 10.5, 30.0], "elements": "O O O O Si Si O Si Si Si Si O O Si O O O O Si O O O Si O O O Si Si O Si Si Si Si O O O O Si O O O Si O Si O O O O Si O O O O O O Si Si O Si O O O O O Si O O O O Si O O Hf O O O O O O O O O O O O O O Hf O Hf O Hf O O Hf O O O O O Hf Hf O Hf O O O O O Hf O Hf Hf Hf O Hf O Hf O Hf O O O O O O Hf Hf Hf O Hf O O O Hf Hf Hf O O O O Hf Hf O O O O O O O O V O W O W O V W O O O V O W O O O V O O O O O", "tags": "111001101011111101001001001001000101011101111011100000110100111010100101112111121122211222112212121121212222222112221212121211122212112121121112111111111111111111111111111111", "positions_angstrom": [[1.188, 3.024, 9.926], [0.879, 6.882, 13.67], [7.866, 1.948, 17.229], [1.158, 9.436, 7.111], [10.282, 9.322, 7.917], [6.984, 6.273, 12.064], [0.561, 6.295, 16.399], [3.871, 9.848, 6.425], [8.796, 4.037, 13.127], [7.702, 5.45, 6.377], [3.737, 0.254, 9.304], [4.198, 6.672, 10.621], [3.157, 0.35, 12.747], [8.806, 8.678, 12.918], [1.654, 1.486, 14.556], [8.767, 2.556, 12.466], [6.388, 6.367, 6.178], [0.504, 0.921, 11.511], [8.786, 3.986, 8.77], [4.925, 8.612, 6.255], [10.137, 4.787, 9.145], [4.45, 1.598, 8.747], [5.206, 7.167, 6.938], [8.752, 0.668, 10.484], [5.641, 7.363, 8.503], [8.546, 9.056, 5.337], [4.121, 6.83, 12.224], [4.771, 2.083, 7.234], [7.656, 3.997, 5.642], [1.162, 4.621, 9.682], [1.164, 9.407, 5.499], [3.706, 4.853, 7.834], [9.131, 0.048, 5.74], [4.911, 4.864, 8.928], [3.899, 6.18, 6.898], [8.066, 3.255, 10.046], [9.299, 10.493, 7.37], [8.077, 2.017, 11.094], [5.521, 9.907, 12.939], [4.084, 2.444, 14.21], [9.624, 7.906, 7.457], [10.075, 10.291, 10.835], [1.21, 7.538, 19.4], [6.721, 0.465, 12.974], [4.453, 9.955, 10.532], [0.422, 7.996, 5.091], [2.406, 0.81, 9.978], [5.614, 6.669, 12.825], [5.399, 6.238, 9.633], [3.931, 3.467, 7.002], [6.352, 2.299, 7.101], [4.395, 0.877, 6.19], [0.125, 0.099, 5.034], [2.744, 9.601, 5.241], [6.736, 6.047, 10.489], [1.652, 1.867, 10.912], [9.46, 7.758, 5.821], [9.998, 9.1, 11.933], [7.792, 2.586, 6.448], [8.871, 6.288, 5.601], [7.522, 4.885, 12.625], [6.653, 1.423, 11.654], [7.985, 7.513, 12.208], [8.246, 1.367, 5.458], [2.8, 1.744, 13.48], [8.867, 2.793, 7.659], [2.334, 2.648, 12.191], [2.251, 5.004, 8.532], [7.91, 5.144, 7.982], [4.14, 9.757, 12.122], [3.472, 9.816, 8.013], [0.04, 9.531, 9.488], [5.159, 3.825, 20.854], [1.465, 4.35, 14.518], [1.55, 9.325, 24.893], [4.148, 3.675, 19.219], [0.776, 1.865, 20.238], [7.094, 9.808, 16.74], [0.509, 5.86, 21.038], [6.793, 5.826, 24.896], [3.175, 9.283, 21.204], [3.573, 6.512, 18.888], [1.865, 7.574, 23.076], [9.608, 9.33, 24.843], [9.604, 5.834, 24.85], [5.772, 0.051, 19.013], [9.725, 4.003, 19.592], [5.645, 0.577, 24.464], [4.395, 4.084, 22.883], [8.237, 5.83, 23.374], [5.95, 2.031, 21.067], [7.182, 9.263, 19.786], [4.395, 0.577, 22.878], [7.12, 4.079, 23.08], [4.93, 9.793, 17.288], [7.119, 0.578, 23.08], [0.603, 9.499, 20.702], [4.351, 5.837, 24.841], [8.462, 5.826, 21.193], [3.359, 2.386, 21.257], [5.649, 4.078, 24.467], [4.692, 0.592, 20.812], [7.119, 7.579, 23.082], [4.544, 7.592, 20.65], [1.868, 0.577, 23.076], [9.647, 0.578, 22.89], [9.607, 2.328, 24.844], [6.794, 9.329, 24.896], [1.865, 4.081, 23.07], [2.983, 9.326, 23.36], [4.352, 9.329, 24.833], [9.913, 0.671, 20.811], [1.327, 4.314, 16.586], [0.402, 0.576, 24.471], [9.646, 4.081, 22.891], [5.644, 7.578, 24.468], [7.169, 4.043, 19.927], [0.403, 4.077, 24.471], [8.567, 7.697, 19.437], [0.4, 7.575, 24.474], [3.148, 0.726, 19.386], [1.549, 5.823, 24.894], [8.583, 9.384, 21.294], [1.55, 2.33, 24.887], [1.185, 10.134, 18.23], [6.024, 7.764, 19.063], [7.286, 6.063, 19.262], [2.985, 5.828, 23.362], [8.235, 9.328, 23.372], [4.352, 2.329, 24.832], [8.253, 3.926, 16.578], [6.793, 2.328, 24.891], [5.66, 5.905, 20.776], [6.239, 3.668, 15.757], [8.237, 2.328, 23.37], [10.014, 7.723, 20.796], [2.984, 2.33, 23.358], [3.531, 8.31, 12.478], [8.636, 2.262, 21.287], [9.647, 7.575, 22.89], [3.307, -0.207, 16.4], [2.409, 2.681, 19.347], [1.581, 0.626, 16.314], [4.394, 7.577, 22.88], [3.214, 5.71, 12.934], [9.912, 0.558, 16.157], [8.323, 5.524, 17.661], [3.335, 5.224, 16.39], [10.146, 4.704, 12.558], [6.689, 1.412, 14.293], [5.786, 9.243, 21.198], [2.205, 9.676, 19.474], [9.482, 8.614, 17.035], [4.406, 6.258, 17.336], [1.632, 4.652, 18.792], [8.512, 0.308, 17.204], [1.48, 5.432, 11.043], [5.506, 2.266, 15.254], [10.423, 7.874, 15.764], [5.26, 1.291, 16.565], [3.575, 8.892, 18.779], [8.78, 0.127, 19.026], [1.76, 6.01, 19.936], [5.853, 5.379, 17.784], [1.351, 5.364, 13.009], [1.181, 9.06, 15.552], [8.757, 4.116, 14.711], [2.053, 2.402, 17.307], [8.726, 3.995, 20.797], [8.033, 10.065, 13.173], [4.81, 7.828, 16.531], [3.041, 6.056, 21.187], [9.204, 8.078, 14.379], [10.145, 3.481, 16.844]]}, "notes_on_the_results": {"note": "This is one small cell. Its step scatters from cell to cell by 0.6 to 1.2 V, depending on the layer, so only the mean of many is a prediction. A state's shares are as the DFT code divides it among the atoms, and another division would give other shares. In 26 of the 107 cells in the mean, cutting 3 bonds or fewer would part the two films. The other 81 have a mean shift of −0.27 ± 0.08 V."}, "run_times": ["melt and quench of 2 cells with the learned potential PET-MAD, 64 runs (174 atoms): 2,150 to 5,982 s each on 4 vCPUs (AMD EPYC, Intel Xeon).", "r²SCAN relaxation, 128 runs (174 atoms): 134 to 1,128 s each on 16 vCPUs (AMD EPYC, Intel Xeon).", "HSE06 single point (174 atoms): 727 s on 16 vCPUs (AMD EPYC)."]}